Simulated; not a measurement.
{"formula": "PtS2", "space_group": "P-3m1", "property": "the band gap in LAK, TASK, mTASK or HLE17, semilocal stand-ins for a hybrid", "method": {"name": "a meta-GGA made for gaps, starting from the crystal as relaxed in r²SCAN+rVV10", "program": "VASP 6.6.1", "settings": {"functional": "LAK"}, "run_in": "LAK", "in_general": "Each meta-GGA is self-consistent on the ground state's structure and magnetic order, without spin–orbit coupling. In our tests against measured gaps, mean errors for s–p semiconductors and wide-gap insulators were: TASK +0.1 and −0.5 eV, mTASK +0.4 and +0.5, LAK −0.2 and −2.4, HLE17 −0.3 and −1.7, and r²SCAN −0.6 and −2.5. All were low for oxides with empty d shells, and TASK averaged −0.7 in oxides and fluorides. VASP gives the levels, and our own scripts find the band edges. Any check in GPAW calls Libxc through a wrapper of our own for LAK and HLE17, and makes some of its PAW files afresh."}, "values": {"band_gap_in_LAK_in_eV": 0.99, "excess_of_the_least_direct_gap_over_the_band_gap_in_LAK_in_eV": 0.27}, "structure": {"cell": {"a": 3.552, "c": 5.127}, "sites": [["Pt", "1a", 0, 0, 0], ["S", "2d", "1/3", "2/3", 0.2391]], "relaxed_in": "r²SCAN+rVV10", "starting_structure": "a measured one from the Crystallography Open Database"}, "notes_on_the_results": {"notes": ["Band gap in LAK, by VASP, on the structure that r²SCAN+rVV10 gave: 0.99 eV, indirect, from Γ to a point near k = (0, 0.29, 0.31). The least direct gap is 1.26 eV, at a point near k = (0, 0.26, 0.28). Here k is in the reciprocal axes of the conventional cell.", "Band gap in r²SCAN+rVV10 itself, by our DFT code in the ground state: 0.78 eV, indirect, from a point near k = (0, 0.17, 0.17) to a point near k = (0, 0.28, 0.29)."]}, "run_times": {"this_calculation": ["VASP, LAK ground state and band-edge search (3 atoms, 384 k-points): 66 s on 16 vCPUs (Intel Xeon)."]}}